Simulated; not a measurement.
{"formula": "WTcTe4", "space_group": "P1", "property": "relaxed structure and formation energy", "method": {"name": "r²SCAN+rVV10", "program": "our DFT code", "known_error": "On layered crystals in our tests, it missed measured formation enthalpies by 0.08 eV per atom and volumes by 1.9% on average. Its competing phases and elements may have used any of our builds. Put on one zero, their energies agreed within 0.13 meV per atom in nine of ten, but about one magnetic run in fifty ended in another state."}, "notes": ["A learned potential took the relaxation's first steps, and DFT finished it. No distortion of lower symmetry was looked for, except any that an order of spins or orbitals brings, so the crystal may be unstable against one.", "The hull is built from a list of measured and predicted phases of these elements, in the same method. Most of those were relaxed by a learned potential and then loosely by DFT, which in a few left the potential's cell as it was.", "In our tests the cohesive energies of 22 transition metals missed by 0.4 eV per atom on average, and a compound carries its elements' errors in proportion.", "The density takes Tc's mass number as 98.", "A label such as W1 counts that element's sites, in the structure's order.", "The formation energy is relative to bcc W, hcp Tc and trigonal Te.", "Our list of phases has no other structure of this formula, so none was compared.", "Technetium has no stable isotope, so this crystal is radioactive."], "caution": "Some of these results are doubtful; see the notes after them.", "values": {"formation_energy_eV_per_atom": -0.199, "energy_above_hull_meV_per_atom": 9, "cohesive_energy_eV_per_atom": 4.38, "band_gap_eV": 0.0, "states_at_fermi_level_per_eV_per_atom": 0.05, "unenhanced_sommerfeld_coefficient_mJ_per_K2_per_mol_of_atoms": 0.11, "density_g_per_cm3": 8.43, "volume_Å3_per_atom": 26.01, "magnetic_order": "none", "formation_energy_with_spin_orbit_eV_per_atom": -0.185, "band_gap_with_spin_orbit_eV": 0.0, "states_at_fermi_level_with_spin_orbit_per_eV_per_atom": 0.07, "dimensions_of_bonding": 2, "is_polar": true, "nearest_neighbours_Å": {"W–Te": 2.62, "Tc–Te": 2.64}, "neighbours": {"W1 and W2": "6 Te at 2.62 to 2.85 Å, 2 Tc at 2.80 to 3.08 Å and 2 W at 3.46 to 3.47 Å [WTe₆ octahedron, angles 75 to 115°]", "Tc1 and Tc2": "6 Te at 2.64 to 2.79 Å, 2 W at 2.80 to 3.08 Å and 1 Tc at 3.02 Å [TcTe₆ octahedron, angles 77 to 118°]", "Te1, Te2, Te7 and Te8": "1 Tc at 2.67 to 2.78 Å and 2 W at 2.69 to 2.82 Å", "Te3, Te4, Te5 and Te6": "2 Tc at 2.64 to 2.79 Å and 1 W at 2.62 to 2.85 Å"}, "lowest_mixture_of_other_formulas": [{"formula": "TcTe2", "space_group": "P-1", "share_of_atoms": 0.5, "formation_energy_eV_per_atom": -0.302, "structure_is_by_analogy": true}, {"formula": "WTe2", "space_group": "Pmn2_1", "share_of_atoms": 0.5, "formation_energy_eV_per_atom": -0.115, "structure_is_from": "the Materials Project"}], "energy_above_that_mixture_meV_per_atom": 9}, "structure": {"cell": {"a": 6.316, "b": 6.935, "c": 7.495, "alpha": 103.51, "beta": 101.74, "gamma": 90}, "sites": [["W", "1a", 0, 0, 0], ["W", "1a", 0.0027, 0.5002, 0.0027], ["Tc", "1a", 0.3801, 0.2867, 0.0202], ["Tc", "1a", 0.3799, 0.7226, 0.019], ["Te", "1a", 0.0434, 0.6801, 0.7292], ["Te", "1a", 0.0461, 0.1827, 0.7291], ["Te", "1a", 0.3295, 0.5774, 0.304], ["Te", "1a", 0.3436, 0.068, 0.2723], ["Te", "1a", 0.5539, 0.955, 0.8218], ["Te", "1a", 0.5681, 0.4475, 0.796], ["Te", "1a", 0.8054, 0.3091, 0.2178], ["Te", "1a", 0.805, 0.7999, 0.2175]], "relaxed_in": "r²SCAN+rVV10", "before_relaxation": {"source": "a calculated one from the Alexandria database", "space_group": "Cm", "cell": {"a": 15.44, "b": 3.527, "c": 6.304, "beta": 102.43}, "sites": [["W", "2a", 0, 0, 0], ["Tc", "2a", 0.4884, 0, 0.6287], ["Te", "2a", 0.0906, 0, 0.442], ["Te", "2a", 0.3971, 0, 0.1955], ["Te", "2a", 0.6295, 0, 0.9627], ["Te", "2a", 0.8603, 0, 0.6644]]}}, "notes_on_the_results": {"notes": ["The values with spin–orbit coupling rest on a further run, with no atom moved. All the others leave it out. In our tests on six compounds, our DFT code and VASP differed by 0.01 eV per atom on average in the coupling's effect on the formation energy. The coupling's change in the states at the Fermi level is only rough, above all near a band's edge, since its tetrahedra aren't corrected for the bands' curvature. The states vary steeply with energy near the Fermi level, so their average can be far from the density at that level itself.", "The states at the Fermi level are averaged over about 0.1 eV. Its bands overlap so little that this average may be what gives it most of them, so they and the Sommerfeld coefficient are only rough.", "The crystal's relaxation began in space group Cm with 6 atoms in the primitive cell, and didn't keep that symmetry.", "Through its 6 Te, each W shares edges with 2 W and 4 Tc. Through its 6 Te, each Tc shares edges with 4 W and 2 Tc.", "The strongest bonds, judged by their lengths, form layers, and the shortest contact between those is Te–Te at 3.90 Å.", "No lower state came from starting with parallel or opposed spins.", "Any gap is under 0.05 eV, as the valence and conduction bands touch or nearly do.", "With spin–orbit coupling it has no gap, as the valence and conduction bands touch. Without it there is none, as they touch.", "Its bands, in r²SCAN+rVV10, touch or overlap only slightly, and that functional can close a real gap."]}, "run_times": {"relaxation_and_ground_state": ["The learned potential PET-MAD, first guess at the structure, which DFT may not use (6 atoms): 14 s on 4 vCPUs (AMD EPYC).", "Our DFT code, r²SCAN+rVV10 single point, 3 runs (6 atoms): from 18 s (200 k-points, light settings) to 29 s (200 k-points, spin-polarised, light settings) on 4 vCPUs (Intel Xeon), summing to 72 s.", "Our DFT code, r²SCAN+rVV10 single point, 11 runs (spin-polarised, light settings): from 8 s (6 atoms, 288 k-points) to 83 s (24 atoms, 72 k-points) on 16 vCPUs (Intel Xeon), summing to 5.5 min.", "Our DFT code, r²SCAN+rVV10 relaxation, 11 runs: from 28 s (6 atoms, 270 k-points, 9 steps) to 6.6 min (24 atoms, 36 k-points, spin-polarised, 13 steps) on 16 vCPUs (Intel Xeon), summing to 24 min.", "Our DFT code, r²SCAN+rVV10 relaxation, 3 runs: from 70 s (12 atoms, 280 k-points, 2 steps) to 3.5 min (24 atoms, 180 k-points, 2 steps) on 16 vCPUs (Intel Xeon), summing to 6.7 min.", "Our DFT code, r²SCAN+rVV10 single point, 11 runs: from 41 s (12 atoms, 120 k-points, light settings) to 12 min (24 atoms, 60 k-points, spin-polarised, light settings) on 4 vCPUs (Intel Xeon), summing to 46 min.", "Our DFT code, r²SCAN+rVV10 single point with band energies (12 atoms, 168 k-points, bands at 395 k-points): 66 s on 16 vCPUs (Intel Xeon).", "Our DFT code, r²SCAN+rVV10 single point with band energies (12 atoms, 168 k-points, bands at 29 k-points): 3.2 min on 4 vCPUs (Intel Xeon).", "Our DFT code, r²SCAN+rVV10 single point with density of states (12 atoms, 72 k-points, 576-point k-mesh for the density of states): 10 min on 4 vCPUs (Intel Xeon).", "Our DFT code, r²SCAN+rVV10+SOC single point with density of states (12 atoms, 72 k-points, 576-point k-mesh for the density of states): 42 min on 16 vCPUs (Intel Xeon).", "Our DFT code, r²SCAN+rVV10+SOC single point with band energies (12 atoms, 72 k-points, bands at 12 k-points): 4.5 min on 4 vCPUs (Intel Xeon).", "Together these used 26 vCPU-hours."]}}